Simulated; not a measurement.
{"formula": "Li2C6H4O8S2·2H2O", "space_group": "P-1", "property": "band gap", "method": {"name": "HSE06, without phonons or spin–orbit coupling, but for the values that name the coupling", "program": "dft"}, "notes": ["Coordinates of k are in the reciprocal axes of the conventional cell."], "values": {"band_gap_eV": 4.18, "gap_type": "direct", "valence_top_at": "zone-boundary point k = (0, 0.5, −0.5)", "conduction_bottom_at": "zone-boundary point k = (0, 0.5, −0.5)", "least_direct_gap_eV": 4.18, "band_gap_with_spin_orbit_eV": 4.18}, "structure": {"cell": {"a": 4.686, "b": 7.057, "c": 8.341, "alpha": 92.62, "beta": 95.51, "gamma": 101.29}, "sites": [["Li", "2i", 0.1804, 0.3529, 0.4726], ["H", "2i", 0.0032, 0.0753, 0.2818], ["H", "2i", 0.2344, 0.9757, 0.6078], ["H", "2i", 0.3348, 0.8078, 0.9541], ["H", "2i", 0.3718, 0.7324, 0.6853], ["C", "2i", 0.4065, 0.6729, 0.9729], ["C", "2i", 0.4048, 0.5984, 0.1241], ["C", "2i", 0.5022, 0.5744, 0.8471], ["O", "2i", 0.11, 0.8623, 0.6471], ["O", "2i", 0.0796, 0.5903, 0.3586], ["O", "2i", 0.1892, 0.8893, 0.2162], ["O", "2i", 0.4387, 0.2068, 0.5987], ["O", "2i", 0.5074, 0.641, 0.6972], ["S", "2i", 0.298, 0.7291, 0.2853]], "relaxed_in": "r²SCAN+rVV10", "starting_structure": "a measured one from the Crystallography Open Database"}, "ground_state": {"method": "r²SCAN+rVV10", "program": "dft", "energy_above_hull_meV_per_atom": 126, "band_gap_eV": 3.37, "magnetic_order": "none"}, "notes_on_the_results": {"notes": ["The conduction bands are as low at the zone-boundary point k = (0, 0.5, 0), to within 0.01 eV.", "Spin–orbit coupling doesn't change the gap in r²SCAN on this structure, and so is taken not to change HSE06's."], "on_the_method": {"known_error": "In our tests on crystals other than halides to which it gave 4 to 6 eV, HSE06 missed 14 measured band gaps by 0.4 eV on average, nearly always too narrow, and 28 edges of absorption by as much, either way."}}, "run_times": {"this_property": ["HSE06 single point with band energies (28 atoms, 24 k-points, bands at 4 k-points): 17 s on 16 vCPUs (AMD EPYC).", "r²SCAN single point, 2 runs (28 atoms): 6 s (40 k-points) and 15 s (160 k-points) on 16 vCPUs (AMD EPYC).", "r²SCAN single point with band energies, 2 runs (28 atoms, 40 k-points): 10 s (bands at 23 k-points) and 15 s (bands at 141 k-points) on 16 vCPUs (AMD EPYC).", "r²SCAN+SOC single point with band energies (28 atoms, 40 k-points, with a search for the band edges over many further k-points): 20 s on 16 vCPUs (AMD EPYC).", "Together these used 22 vCPU-minutes.", "Of these, the runs added for a study of the band edges with spin–orbit coupling (methods run: r²SCAN, r²SCAN+SOC) used 18 vCPU-minutes.", "A calculation may also rest on runs that weren't added for it."]}}